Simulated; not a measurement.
{"material": "amorphous C₅₄B₄₆ at 2.838 g/cm³", "family": "covalent amorphous films", "design": {"base": "B", "second": "C", "second_percent": 54, "third": null, "third_percent": 0, "fourth": null, "fourth_percent": 0, "packing": 96}, "nominal_atomic_percent": {"B": 46.0, "C": 54.0}, "method": "One cell of this glass, which learned potentials quenched from the melt and DFT then relaxed. One cell's values scatter about the glass's. Springs hindered gas molecules from forming while it was hot, and where there is Si they also hinder any O from bonding to C or H. The density is an input. So fast a quench leaves far more dangling bonds than a real film has, and the composition may really crystallise or unmix. VASP then calculated the cells in r²SCAN+rVV10 at one k-point, without spin. A cell counts as relaxed if no force is over 0.15 eV/Å. A learned potential proposes how the ions follow a strain or a field, and directions in which it slides are pinned. That can leave one cell's modulus a fifth too high. The moduli are Voigt's averages, an upper bound. Neighbours are counted within 0.4 Å of the sum of their covalent radii but not across four-membered rings, and their means are over the atoms other than hydrogen. The mean bond length averages each kind of bond's median, and leaves out bonds to hydrogen. The formation energy is from the elements' crystals and molecules, whose runs had their own cutoff and k-meshes, with no correction. The electrons' responses are plain r²SCAN's. The spectrum is of independent electrons on a finer mesh, with the empty bands raised by HSE06's shift. The index is at 633 nm, from ε∞ in a finite field, with that spectrum's dispersion. A defect's absorption can pull a cell's index below √ε∞.", "check_against_measurements": {"summary": "Against measurements on deposited films, at their measured densities, this method's mean error, and its root-mean-square error in a change, were: Young's modulus 15% high and 31% (9 cases, and 4 with no value); index 31% high and 76% (10 cases, and 7 with no value); dielectric constant κ 4% low and 23% (13 cases, and 1 with no value). Over amorphous materials of all sorts, they were 1% high and 2% for 50 bond lengths, and 1% high and 13% for 53 coordination numbers. The index did no better than predicting no change. No formation energy or thermal conductivity was compared.", "properties": {"Young's modulus": {"bar": "missed, with an error in a change of 31%, against a bar of 22% and 143% for predicting no change", "least_change_taken_as_resolved": "37%"}, "dielectric constant κ": {"bar": "missed, with an error in a change of 23%, against a bar of 15% and 40% for predicting no change", "least_change_taken_as_resolved": "27%"}, "mean bond length": {"bar": "missed, with an error in a change of 2.7% among films, against a bar of 2% and 22% for predicting no change", "least_change_taken_as_resolved": "4%"}, "mean coordination number": {"bar": "missed, with an error in a change of 13% (15% among films), against a bar of 10% and 69% for predicting no change", "least_change_taken_as_resolved": "17%"}}, "failed": {"refractive index": "an error in a change of 76%, against a bar of 3.5% and 18% for predicting no change"}}, "atoms_in_the_cell": {"B": 46, "C": 54}, "density_g_per_cm3": 2.838, "mean_coordination": 4.2, "mean_bond_length_angstrom": 1.612, "formation_energy_ev_per_atom": 0.419, "pressure_gpa": 14.252, "bulk_modulus_gpa": 308.62, "shear_modulus_gpa": 197.736, "failures": [], "structure_from_the_learned_potential": {"cubic_cell_side_angstrom": 8.752, "positions_angstrom": {"B": [[6.296, 3.8, 1.066], [3.078, 3.694, 4.16], [2.818, 7.453, 8.661], [6.282, 0.602, 3.841], [4.402, 1.764, 5.878], [8.587, 1.255, 5.431], [3.427, 7.749, 4.457], [5.071, 5.782, 5.055], [1.06, 5.055, 6.673], [6.041, 3.987, 6.263], [0.35, 3.293, 3.705], [4.555, 2.871, 8.093], [1.997, 3.408, 8.269], [7.566, 7.576, 4.88], [8.619, 3.794, 5.641], [0.811, 6.096, 3.914], [8.418, 4.514, 8.614], [2.796, 5.48, 6.529], [4.644, 4.45, 3.659], [4.935, 7.257, 0.421], [4.431, 4.961, 0.915], [0.583, 0.232, 3.676], [2.186, 2.551, 5.75], [3.963, 7.755, 6.535], [8.702, 5.531, 5.428], [2.614, 1.149, 7.671], [7.198, 2.465, 7.757], [0.421, 2.338, 1.424], [3.039, 0.168, 3.293], [3.405, 3.9, 5.996], [7.38, 8.533, 0.949], [1.179, 7.71, 1.774], [4.662, 8.691, 3.665], [7.361, 4.796, 3.101], [1.022, 7.907, 7.467], [1.84, 2.44, 3.975], [7.599, 7.226, 7.11], [1.512, 6.345, 5.49], [5.378, 6.318, 2.979], [4.351, 2.755, 3.365], [2.561, 6.314, 3.987], [1.365, 4.671, 0.591], [6.243, 0.985, 6.817], [6.077, 3.293, 3.614], [5.921, 5.471, 7.759], [3.506, 5.171, 4.911]], "C": [[2.98, 1.189, 6.182], [2.816, 5.828, 2.387], [4.818, 3.509, 0.831], [8.434, 1.994, 8.553], [8.544, 4.741, 4.073], [0.511, 3.229, 0.129], [2.771, 8.481, 5.776], [4.642, 5.923, 8.409], [1.933, 4.667, 2.064], [4.134, 0.094, 2.15], [3.54, 6.536, 7.525], [1.153, 0.29, 0.884], [5.446, 8.389, 6.332], [7.118, 1.815, 5.767], [6.141, 5.541, 6.155], [7.172, 0.015, 2.593], [5.84, 1.838, 8.106], [4.224, 2.53, 1.797], [4.732, 1.18, 1.473], [4.698, 3.237, 6.494], [6.95, 4.942, 0.195], [4.856, 1.587, 4.335], [1.389, 7.872, 5.952], [8.054, 7.125, 0.641], [6.349, 2.015, 4.488], [7.022, 3.412, 2.396], [2.553, 7.0, 1.499], [8.531, 0.793, 0.44], [1.862, 1.09, 3.195], [7.315, 6.052, 1.142], [7.455, 6.287, 5.924], [4.29, 5.42, 2.401], [6.893, 6.222, 2.552], [3.795, 7.742, 1.29], [1.766, 1.465, 1.72], [1.873, 3.78, 3.127], [0.029, 6.92, 8.172], [3.05, 2.318, 8.53], [2.957, 2.083, 1.148], [5.975, 8.34, 0.058], [6.036, 8.155, 4.96], [0.37, 7.336, 3.034], [7.653, 7.397, 3.194], [0.631, 5.559, 8.11], [0.178, 8.534, 5.221], [0.721, 2.518, 5.166], [2.131, 3.95, 6.861], [5.518, 0.915, 0.345], [5.076, 7.2, 4.27], [8.21, 2.472, 2.649], [7.357, 3.216, 6.38], [1.901, 8.737, 8.376], [6.484, 8.227, 7.415], [8.095, 1.033, 3.029]]}}, "structure_relaxed_by_dft": {"cubic_cell_side_angstrom": 8.752, "positions_angstrom": {"B": [[6.294, 3.86, 1.045], [3.063, 3.709, 4.178], [2.785, 7.443, 8.667], [6.282, 0.583, 3.862], [4.361, 1.825, 5.817], [8.597, 1.277, 5.429], [3.43, 7.766, 4.447], [5.07, 5.779, 5.036], [1.006, 5.035, 6.653], [6.014, 4.002, 6.245], [0.354, 3.298, 3.677], [4.576, 2.868, 8.076], [1.955, 3.291, 8.185], [7.586, 7.612, 4.879], [8.639, 3.804, 5.682], [0.806, 6.114, 3.925], [8.387, 4.498, 8.576], [2.748, 5.491, 6.561], [4.636, 4.468, 3.667], [4.944, 7.257, 0.447], [4.462, 4.959, 0.931], [0.59, 0.251, 3.625], [2.193, 2.555, 5.729], [3.961, 7.717, 6.619], [8.678, 5.555, 5.377], [2.629, 1.149, 7.654], [7.178, 2.396, 7.679], [0.497, 2.391, 1.481], [3.01, 0.09, 3.24], [3.391, 3.948, 5.993], [7.408, 8.518, 0.988], [1.064, 7.682, 1.694], [4.605, 8.751, 3.687], [7.346, 4.808, 3.085], [1.047, 7.891, 7.444], [1.849, 2.42, 3.979], [7.627, 7.175, 7.178], [1.505, 6.33, 5.489], [5.377, 6.372, 2.957], [4.384, 2.781, 3.36], [2.548, 6.295, 3.932], [1.315, 4.642, 0.59], [6.308, 0.913, 6.852], [6.113, 3.286, 3.622], [5.935, 5.517, 7.79], [3.458, 5.216, 4.922]], "C": [[2.986, 1.185, 6.177], [2.813, 5.795, 2.348], [4.829, 3.516, 0.798], [8.381, 1.987, 8.531], [8.549, 4.751, 4.012], [0.478, 3.212, 0.157], [2.828, 8.433, 5.796], [4.637, 5.921, 8.441], [1.958, 4.621, 2.007], [4.042, 0.117, 2.036], [3.5, 6.504, 7.569], [1.151, 0.333, 0.89], [5.452, 8.294, 6.387], [7.143, 1.796, 5.812], [6.132, 5.58, 6.173], [7.153, 0.013, 2.618], [5.781, 1.801, 8.08], [4.25, 2.543, 1.8], [4.721, 1.181, 1.445], [4.676, 3.253, 6.478], [6.977, 5.024, 0.222], [4.867, 1.563, 4.314], [1.404, 7.858, 5.938], [8.306, 7.143, 0.802], [6.394, 1.997, 4.507], [7.008, 3.406, 2.367], [2.498, 6.989, 1.509], [8.524, 0.801, 0.445], [1.888, 1.077, 3.187], [7.392, 6.105, 1.21], [7.437, 6.318, 5.939], [4.304, 5.428, 2.398], [6.889, 6.273, 2.565], [3.77, 7.728, 1.28], [1.782, 1.479, 1.722], [1.88, 3.777, 3.113], [0.057, 6.912, 8.182], [3.077, 2.336, 8.53], [2.979, 2.08, 1.163], [6.009, 8.307, 0.107], [6.038, 8.104, 5.045], [0.341, 7.357, 3.084], [7.629, 7.416, 3.24], [0.643, 5.542, 8.119], [0.206, 8.548, 5.196], [0.705, 2.535, 5.136], [2.075, 3.898, 6.824], [5.532, 0.9, 0.354], [5.065, 7.262, 4.248], [8.202, 2.476, 2.631], [7.344, 3.256, 6.394], [1.901, 8.749, 8.373], [6.541, 8.208, 7.46], [8.098, 1.048, 3.011]]}}, "run_times": ["melt and quenches on learned NEPs in LAMMPS, and an anneal on PET-MAD-S 1.6, 6 runs (100 atoms): 4,880 to 7,063 s each on 4 vCPUs (AMD EPYC).", "r²SCAN+rVV10 relaxation in VASP, 6 runs (100 atoms): 437 to 1,464 s each on 16 vCPUs (AMD EPYC).", "r²SCAN response to a field in VASP, with no result: 3,375 s on 16 vCPUs (AMD EPYC).", "r²SCAN+rVV10 elastic constants in VASP, with no result, 3 runs: 273 to 906 s each on 16 vCPUs (AMD EPYC, Intel Xeon).", "HSE06 levels in VASP, 3 runs (100 atoms): 42 to 52 s each on 16 vCPUs (AMD EPYC, Intel Xeon).", "r²SCAN optical spectrum in VASP, 3 runs (100 atoms): 200 to 290 s each on 16 vCPUs (AMD EPYC).", "r²SCAN response to a field in VASP, 2 runs (100 atoms): 788 to 809 s each on 16 vCPUs (AMD EPYC).", "r²SCAN+rVV10 force constants in VASP, with no result: 191 s on 16 vCPUs (AMD EPYC).", "r²SCAN+rVV10 force constants in VASP (100 atoms): 616 s on 16 vCPUs (AMD EPYC).", "r²SCAN+rVV10 elastic constants in VASP, 2 runs (100 atoms): 651 to 965 s each on 16 vCPUs (AMD EPYC, Intel Xeon)."]}